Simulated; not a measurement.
{"formula": "LaNpBr6", "space_group": "P-6", "property": "band gap", "method": {"name": "HSE06, without phonons or spin–orbit coupling", "program": "dft", "known_error": "We have no test on such magnets, and in our tests on four magnetic dioxides of actinides HSE06 missed the measured gap by 0.3 eV on average."}, "notes": ["Whether the gap is direct is judged in the zone of the magnetic cell, which is twice as large as the crystal's primitive cell and folds its bands.", "Spin–orbit coupling, which is left out, splits a partly filled f shell, and may change this gap markedly.", "The remaining notes are on the crystal's structure and ground state.", "A partly filled 5f shell has several states in r²SCAN, and a calculation can end in one that is up to 0.1 eV per atom above the lowest, with another gap and another ranking of the magnetic orders.", "The ground state's moments on neptunium are the spins alone, without the orbital moments that spin–orbit coupling brings. The real moments on neptunium, and their order, may be quite different, or they may vanish.", "r²SCAN puts the filled 5f levels of neptunium too high and the empty ones too low, so the real gap may be much wider than r²SCAN's, as it was by 1.5 to 2 eV in our tests of three dioxides.", "r²SCAN+rVV10 can choose the wrong magnetic order, or give one to a crystal that really has none."], "caution": "Some of these results are doubtful; see the notes after them.", "values": {"band_gap_eV": 3.77, "gap_type": "indirect", "least_direct_gap_eV": 3.85, "band_gap_with_spin_orbit_eV": null}, "structure": {"cell": {"a": 7.907, "c": 4.48}, "sites": [["La", "1a", 0, 0, 0], ["Np", "1d", "1/3", "2/3", 0.5], ["Br", "3j", 0.0538, 0.4224, 0], ["Br", "3k", 0.2847, 0.2509, 0.5]], "relaxed_in": "r²SCAN+rVV10", "starting_structure": "a calculated one from the Open Quantum Materials Database"}, "ground_state": {"method": "r²SCAN+rVV10", "program": "dft", "energy_above_hull_meV_per_atom": 27, "band_gap_eV": 1.49, "band_gap_with_spin_orbit_eV": 1.05, "magnetic_order": "antiferromagnetic"}, "notes_on_the_results": {"notes": ["HSE06's state is the lower of two that were found with the d or f orbitals filled differently, by 9 meV per atom.", "HSE06 with spin–orbit coupling isn't set up here for magnets. The change that the coupling makes in r²SCAN+rVV10 would leave a gap of 3.33 eV, but what it does to this partly filled shell there needn't hold in HSE06."]}, "run_times": {"this_property": ["HSE06 single point with band energies, 2 runs (16 atoms, 16 k-points, bands at 7 k-points, spin-polarised): 18 to 24 min each on 16 vCPUs (Intel Xeon).", "PBEsol+U single point, 2 runs (16 atoms, 6 k-points, spin-polarised): 15 to 20 s each on 4 vCPUs (Intel Xeon).", "PBEsol+U search for the lowest filling of the orbitals (16 atoms, 6 k-points, spin-polarised, light settings): 2.6 min on 4 vCPUs (Intel Xeon).", "Together these used 11 vCPU-hours."]}}